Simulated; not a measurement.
{"material": "amorphous Si₇₂La₂₈ oxynitride with 69% N", "nominal_atomic_percent": {"La": 11.75, "N": 40.04, "O": 17.99, "Si": 30.22}, "how_its_cells_were_made": "The learned potential PET-MAD-S 1.6 cooled 6 melts of about 100 atoms (starting temperature 3700 to 4200 K) at 81 to 92 K/ps, with its pressure corrected to DFT's, to 45% of their starting temperature, and then to 300 K in a few ps. VASP, in r²SCAN+rVV10 without spin, then relaxed each glass's atoms and volume at 0 K. Springs kept the hot anions from pairing. So fast a quench leaves more disorder than a real glass has, and the composition may really crystallise or unmix.", "cell": "Number 6 of 6. One cell's values scatter about the glass's.", "atoms_in_the_cell": {"La": 12, "N": 40, "O": 18, "Si": 30}, "structure": {"method": "A learned potential's quench, last relaxed in r²SCAN+rVV10 by our DFT code.", "cubic_cell_side_angstrom": 11.021, "positions_angstrom": {"La": [[5.15, 10.81, 10.89], [0.54, 1.52, 10.76], [3.71, 8.84, 7.97], [1.89, 1.14, 5.83], [7.25, 5.08, 3.95], [1.32, 5.19, 0.22], [0.3, 3.56, 3.52], [7.38, 3.79, 8.31], [4.24, 9.43, 4.05], [6.6, 1.43, 5.32], [10.07, 10.43, 3.17], [1.4, 4.98, 7.24]], "N": [[3.69, 3.71, 10.66], [3.92, 7.09, 3.68], [7.96, 3.26, 2.06], [3.22, 6.36, 9.53], [9.45, 0.5, 11.0], [8.77, 7.13, 9.21], [2.53, 0.0, 0.84], [9.82, 10.22, 8.02], [5.07, 10.63, 8.66], [1.32, 10.53, 9.53], [10.42, 6.65, 0.91], [0.02, 8.45, 2.55], [6.19, 5.3, 6.68], [7.66, 9.67, 9.77], [8.88, 3.09, 10.19], [0.17, 3.21, 6.21], [7.58, 7.5, 5.83], [4.78, 7.69, 6.13], [6.06, 5.9, 2.01], [8.25, 3.06, 5.94], [0.85, 9.75, 6.12], [9.41, 6.43, 3.92], [10.41, 6.9, 6.61], [10.75, 5.65, 9.4], [5.99, 5.13, 10.05], [4.03, 4.17, 8.1], [0.54, 8.13, 8.39], [8.31, 5.38, 0.38], [8.19, 9.73, 1.69], [2.16, 7.28, 6.16], [6.79, 9.93, 4.33], [2.27, 2.85, 4.35], [3.79, 9.0, 10.38], [10.24, 9.1, 10.72], [5.12, 3.32, 5.02], [3.45, 5.08, 5.55], [9.99, 0.77, 5.55], [1.66, 8.18, 0.22], [3.78, 4.46, 2.6], [9.37, 9.14, 5.29]], "O": [[0.8, 5.67, 2.83], [5.81, 2.06, 7.49], [6.72, 7.51, 10.92], [1.54, 3.31, 9.22], [2.52, 2.4, 1.61], [5.42, 9.81, 2.09], [6.95, 1.48, 0.14], [3.61, 6.56, 1.04], [3.31, 1.62, 8.37], [2.75, 0.2, 3.6], [6.29, 7.73, 8.25], [5.18, 2.35, 1.61], [7.96, 1.09, 8.73], [10.55, 3.73, 1.1], [6.91, 0.88, 2.75], [0.54, 1.11, 2.4], [4.2, 0.34, 6.21], [7.41, 10.22, 6.9]], "Si": [[7.66, 9.23, 5.55], [2.17, 0.85, 2.24], [10.28, 10.29, 6.32], [3.14, 3.06, 9.1], [8.92, 3.81, 0.73], [0.11, 8.22, 0.85], [7.31, 7.98, 9.5], [6.19, 6.99, 6.73], [10.28, 6.96, 8.36], [4.7, 0.87, 7.71], [6.81, 2.12, 1.67], [9.5, 6.2, 10.53], [0.83, 8.13, 6.65], [8.16, 10.53, 8.35], [4.39, 5.11, 9.61], [2.25, 9.78, 10.77], [6.9, 10.19, 2.64], [3.19, 7.49, 10.8], [9.29, 7.33, 5.37], [3.61, 3.83, 4.26], [10.6, 6.77, 2.72], [3.54, 6.78, 5.32], [4.4, 6.09, 2.4], [11.01, 9.56, 9.17], [6.67, 5.91, 0.4], [8.8, 9.95, 0.13], [8.38, 1.54, 10.29], [9.76, 2.38, 6.05], [4.79, 4.36, 6.43], [3.87, 3.3, 1.33]]}}, "density": {"method": "The volume that VASP's r²SCAN+rVV10 gave after the learned potential's quench.", "known_error": "It was 4% from the measured density (root mean square) in 45 oxide glasses and dense films.", "g_per_cm3": 4.16}, "thermal_conductivity": {"method": "Calculated by the harmonic theory of Allen and Feldman, in r²SCAN+rVV10 without spin, by our plane-wave PAW DFT code. That relaxed the cell's atoms again at its volume, to 0.003 eV/Å, and found its force constants by perturbation theory, at 500 eV and Γ. They were interpolated to 4×4×4 wavevectors, with the long-ranged forces of the Born charges. A mode's diffusivity sums its couplings to the others by the heat flux, and we gave that sum's delta function a Gaussian's standard deviation of 1.5 meV, which is four spacings of the lower half of the modes. The modes have Bose–Einstein statistics, and the structure is frozen at every temperature. Anharmonicity, the long free paths of sound waves, any electrons' heat and a film's interfaces are left out.", "known_error": "It usually reads low, and it failed its check on films. For about 55 bulk oxide glasses at room temperature, it gave a median 0.8 of the measured value, and 0.65 to 1.1 for eight in ten. About a quarter of those were measured as diffusivities, which we multiplied by our own heat capacities. For 19 oxide and nitride films the median was 0.8 too, but that range was 0.5 to 1.6, and it predicted the changes between one laboratory's films no better than assuming none. In–Zn and In–Ga–Zn oxides read 0.45 to 0.75, and no oxide of Hf or Zr could be checked. Other temperatures are nearly unchecked, and the cold values can be much lower still, as Si₃N₄'s was at 100 K.", "at_300_k_w_per_m_k": 0.797, "along_x_y_and_z_at_300_k_w_per_m_k": [0.704, 0.793, 0.895], "by_temperature_w_per_m_k": {"100 K": 0.351, "150 K": 0.514, "200 K": 0.637, "250 K": 0.729, "300 K": 0.797, "400 K": 0.889, "500 K": 0.944, "600 K": 0.979}}, "dielectric_response": {"method": "Perturbation theory in r²SCAN+rVV10 by our DFT code, on a shifted 2×2×2 mesh, with the ions' part from the harmonic modes at Γ. One soft mode can dominate that part in a cell.", "known_error": "These weren't themselves checked against measurements. In 356 oxide cells both constants were a median 2% above those of a method in VASP, whose static constant erred by about 25% against measured oxides. That one was 1.6 to 1.8 times too high for five of nine films with much La or Zr, and only 0.4 to 0.6 of the four highest measured constants, those of Nb₂O₅, SrTa₂O₆, LaLuO₃ and a bismuth borate.", "electronic_dielectric_constant": 4.22, "static_dielectric_constant": 15.1, "mean_born_charges_e": {"La": 4.05, "N": -2.58, "O": -2.22, "Si": 3.15}}, "run_times": ["r²SCAN+rVV10 relaxation, perturbation theory with a field and Allen–Feldman sums in our DFT code (100 atoms): 463 s on 16 vCPUs (AMD EPYC)."]}